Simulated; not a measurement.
{"formula": "CsRb2CdH5", "space_group": "I4/mcm", "property": "point defect", "of": {"defect": "Cs on Rb's site"}, "method": {"name": "r²SCAN supercell at one k-point, searched from several starting structures in PBEsol, corrected for its size, and set against HSE06's band edges", "program": "VASP 6.6.1, with our DFT code for the band edges and the permittivity, and pydefect 0.10.1 for the correction"}, "notes": ["Charges from +2 to −2 were calculated, in a supercell of 72 atoms whose images lie 11.4 Å apart. There, at one mean-value k-point, away from Γ, VASP relaxed 17 defect structures with PBEsol, and then, with r²SCAN, the best at each charge that the defect held. A relaxation stops, often at its first step in the second functional, once it is predicted to gain under 4 meV more in the first or 8 meV in the second, and that gain is counted. One that runs out of steps may have up to 50 meV left. The size correction (after Kumagai and Oba) uses a static permittivity of 7.4 to 8.1 by axis.", "An electron that might trap itself beside it wasn't sought. Only the nearest neighbours are listed, so longer bonds may be left out.", "The remaining notes are on the crystal's structure and ground state.", "The gap in r²SCAN is typically 20 to 30% too narrow, by our tests."], "caution": "Some of these results are doubtful; see the notes after them.", "values": {"stable_charges": null, "transition_levels": null, "formation_energy_with_fermi_level_at_valence_band_top_eV": null, "formation_energy_with_fermi_level_in_mid_gap_eV": null}, "structure": {"cell": {"a": 8.079, "c": 12.334}, "sites": [["Cs", "4a", 0, 0, 0.25], ["Rb", "8h", 0.1804, 0.6804, 0], ["Cd", "4b", 0, 0.5, 0.25], ["H", "4c", 0, 0, 0], ["H", "16l", 0.1269, 0.6269, 0.3413]], "relaxed_in": "r²SCAN", "starting_structure": "a calculated one from the Alexandria database"}, "ground_state": {"method": "r²SCAN", "program": "our DFT code", "energy_above_hull_meV_per_atom": 0, "magnetic_order": "none"}, "notes_on_the_results": {"notes": ["The band edges are HSE06's, by our DFT code, 3.8 eV apart. Aligned by the mean electrostatic potential, HSE06's valence-band top lies 0.46 eV below r²SCAN's, and its conduction-band bottom 0.16 eV above r²SCAN's, whose gap is 3.16 eV with the supercell's settings. Unless it is said below, a deep level stays put while those edges move, so its depth changes by that edge's shift.", "The defect's levels aren't settled, since at a charge of +1 the whole cell rearranged. Started from the same rearrangement, the perfect supercell gains nothing that matters in PBEsol, so the rearrangement is the defect's own, and reaches too far for this cell.", "The study goes on without counting those runs of the defect, so none of the numbers below is settled. As the Fermi level rises through the gap, the defect's charge goes from +1 to 0. (+1/0) lies 0.22 eV above the valence-band top and 3.57 eV below the conduction-band bottom: its hole traps itself on a single H (one with 3 Cs and 3 Rb neighbours), though it is at the point of spreading. That comes from the closed shell's own orbital, counted from the band edge, which avoids the self-interaction that spreads such a carrier. This level moves with that edge, so HSE06's shift is no part of its depth. This study doesn't try the perfect crystal, which may trap a hole as deeply by itself.", "At a charge of 0, it has 8 H at 2.99 to 3.22 Å, where Rb had 8 H at 2.95 to 3.19 Å. At a charge of +1 the defect has the trapped hole. 58% of its orbital is on one H, with 6% on another H, 6.2 Å away. The first H's 3 bonds to Rb, of 2.89 to 2.97 Å, lengthen by between 0.16 and 0.21 Å, and its 3 bonds to Cs, of 3.05 to 3.08 Å, lengthen by between 0.10 and 0.13 Å.", "Formation energy, not settled: 0.02 eV with the Fermi level in mid-gap (−0.19 eV at the valence-band top and 0.02 eV at the conduction-band bottom), with chemical potentials, counted from the elements at 0 K, of −0.24 eV for Cs and −0.19 eV for Rb, in equilibrium with solid Cs₃CdH₅ from the Materials Project, solid Rb₃Cd₁₆ (structure by analogy) and solid RbH from the Materials Project. By these energies the crystal can't form from H₂ at 1000 K and 1 bar (−0.71 eV for H), so the growth that needs the least of that gas is taken, whether or not it is the best. Where the energy is below zero, the defect would form until it had moved the Fermi level.", "At a charge of +1 the defect can capture an electron from the conduction-band bottom, which frees 3.57 eV. Its luminescence isn't settled, since its levels aren't, so these numbers are only for information. The atoms then move, by 4.4 amu^½ Å in mass-weighted distance, and give 0.59 eV to phonons, so the emission peaks at 2.98 eV. Of that relaxation, 0.30 eV is the correction for the cell's size, mostly for the ions' polarisation beyond it. The motion and its forces are only those within the cell. By the forces that set off that motion, the phonons' mean energy is 55 meV, and so the Huang–Rhys factor is 11. That makes the band 0.42 eV wide at half its height in the cold, and 0.48 eV at 300 K. The two states' parabolas cross 3.7 eV up, which is the classical barrier to capture without light. Any error in HSE06's gap passes into these energies.", "At a charge of +1 and 0 at least one starting structure didn't settle, or rearranged the whole cell, and is left out.", "These further numbers aren't settled. A state at a charge of +2 isn't counted, since this method can't put a further, loosely held hole on the same footing as the trapped first one. A state at a charge of +1 isn't counted, since the whole cell rearranged. If they are counted, then by r²SCAN's own states, at +2, +1 and 0, without the trapped one, (+2/+1) lies 0.07 eV above the valence-band top, and (+1/0) lies 0.08 eV above the valence-band top."], "on_the_method": {"known_error": "This sort of defect wasn't checked systematically, but donors' levels deeper than 0.1 eV were 0.4 eV from measured ones on average, and anion vacancies' 0.6 eV; formation energies were 0.5 eV off for Schottky and Frenkel pairs, nearly all in halides, and a like calculation of neutral oxygen vacancies was 0.8 eV off."}}, "run_times": {"this_property": ["Our DFT code, r²SCAN single point (18 atoms, 3×3×3 k-mesh): 7 s on 4 vCPUs (Intel Xeon).", "Our DFT code, HSE06 single point with band energies (18 atoms, 16 k-points, bands at 1 k-point): 44 s on 16 vCPUs (Intel Xeon).", "Our DFT code, r²SCAN single point with band energies (18 atoms, 75 k-points, bands at 4 k-points): 11 s on 4 vCPUs (Intel Xeon).", "Our DFT code, r²SCAN DFPT Γ-point phonons, permittivity and Born charges with their ground state (18 atoms, 3×3×3 k-mesh, further k-points of its own for the field's response): 42 s on 16 vCPUs (Intel Xeon).", "pydefect, finite-size charge corrections, 18 runs: 1 to 4 s each on 4 vCPUs (AMD EPYC), summing to 41 s.", "Its runs, timed or not, include those on the perfect crystal, and any on an element, but not those behind its hull of competing phases."]}}